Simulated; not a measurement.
{"formula": "TiV15O24", "space_group": "P1", "property": "spontaneous polarisation and its reversal", "method": {"name": "r²SCAN+U (U = 1.4 eV on Ti and 1 eV on V), with a search for a non-polar structure from which the Berry phase could be followed, at 0 K", "program": "The DFT code, with our own scripts for that search", "known_error": "The error of these figures isn't known, since our tests against measurement counted no such run."}, "notes": ["Those differ slightly, which adds to the error of any difference between the runs, and can by itself fail a check.", "The search can miss a real ferroelectric, as in our tests it did NaNO₂, which reverses by turning its groups.", "The remaining notes are on the crystal's structure and ground state.", "In our tests on oxides, the gap in r²SCAN with a U missed measured ones by 0.5 eV on average, and was about as often too wide as too narrow.", "r²SCAN+U can choose the wrong magnetic order, or give one to a crystal that really has none."], "caution": "Some of these results are doubtful; see the notes after them.", "structure": {"cell": {"a": 5.462, "b": 8.994, "c": 8.998, "alpha": 68, "beta": 84.25, "gamma": 84.41}, "sites": [["Ti", "1a", 0.0021, 0.0034, 0.0002], ["V", "1a", 0.0042, 0.5036, 0.504], ["V", "1a", 0.0092, 0.2542, 0.2535], ["V", "1a", 0.0162, 0.7558, 0.7542], ["V", "1a", 0.407, 0.1078, 0.1012], ["V", "1a", 0.4026, 0.8511, 0.8496], ["V", "1a", 0.404, 0.3541, 0.353], ["V", "1a", 0.4023, 0.5995, 0.6045], ["V", "1a", 0.5065, 0.2521, 0.7523], ["V", "1a", 0.507, 0.5069, 0.0026], ["V", "1a", 0.5068, 0.7543, 0.255], ["V", "1a", 0.512, 0.0033, 0.5035], ["V", "1a", 0.901, 0.6018, 0.1043], ["V", "1a", 0.9066, 0.0989, 0.6008], ["V", "1a", 0.9059, 0.3557, 0.853], ["V", "1a", 0.9066, 0.8521, 0.3556], ["O", "1a", 0.047, 0.8076, 0.9624], ["O", "1a", 0.0537, 0.2032, 0.0574], ["O", "1a", 0.0531, 0.3, 0.4545], ["O", "1a", 0.0583, 0.7037, 0.5556], ["O", "1a", 0.1964, 0.393, 0.7085], ["O", "1a", 0.207, 0.4614, 0.1461], ["O", "1a", 0.2092, 0.9605, 0.6453], ["O", "1a", 0.2081, 0.9, 0.2064], ["O", "1a", 0.3534, 0.0549, 0.9033], ["O", "1a", 0.3563, 0.5489, 0.4038], ["O", "1a", 0.3658, 0.6453, 0.8035], ["O", "1a", 0.3615, 0.1525, 0.3033], ["O", "1a", 0.5513, 0.3024, 0.954], ["O", "1a", 0.5573, 0.2082, 0.5556], ["O", "1a", 0.5588, 0.8022, 0.4526], ["O", "1a", 0.5551, 0.7071, 0.0583], ["O", "1a", 0.7065, 0.3978, 0.2076], ["O", "1a", 0.7025, 0.455, 0.6485], ["O", "1a", 0.7085, 0.9009, 0.7054], ["O", "1a", 0.7138, 0.9615, 0.1436], ["O", "1a", 0.859, 0.6497, 0.3062], ["O", "1a", 0.8597, 0.0501, 0.3983], ["O", "1a", 0.8559, 0.5502, 0.9027], ["O", "1a", 0.8635, 0.145, 0.812]], "relaxed_in": "r²SCAN+U (U = 1.4 eV on Ti and 1 eV on V)", "starting_structure": "a calculated one from the Materials Project"}, "values": {"spontaneous_polarisation_μC_per_cm2": null, "switching_barrier_upper_bound_meV_per_atom": null, "polar_well_depth_upper_bound_meV_per_atom": null, "ideal_switching_field_upper_bound_MV_per_cm": null}, "ground_state": {"method": "r²SCAN+U", "program": "dft", "energy_above_hull_meV_per_atom": 6, "magnetic_order": "ferrimagnetic", "kind_of_order_is_decided_in_this_method": false}, "notes_on_the_results": {"notes": ["This run failed a check, so its figures are only in these notes, as calculated, and aren't given as values. The non-polar structure that was found is so distant that, without a firm path to it, it says little of the polar well.", "No polarisation or barrier is given. The reference is a non-polar structure halfway to the reversed crystal, but its moments aren't the crystal's. Each atom is taken straight to a nearby place of its kind in the reversed copy, so routes on which a group turns far, and most on which layers slide, aren't tried.", "Relaxed with its symmetry held, the reference has space group P-1, and came out 193 meV per atom above the crystal.", "With its own axes and origin, it has a = 5.617 Å, b = 9.248 Å, c = 9.323 Å, alpha = 65.31°, beta = 85.46° and gamma = 85.88°, with Ti at 1a (0, 0, 0), V at 1d (0.5, 0, 0), V at 2i (0.1227, 0.0998, 0.3532), V at 2i (0.1407, 0.5952, 0.8357), V at 2i (0.2393, 0.511, 0.2521), V at 2i (0.2525, 0.748, 0.4815), V at 2i (0.2528, 0.2649, 0.0147), V at 2i (0.2956, 0.9923, 0.7202), V at 2i (0.3723, 0.4001, 0.657), O at 2i (0.0486, 0.0785, 0.1514), O at 2i (0.0556, 0.6071, 0.052), O at 2i (0.0644, 0.1077, 0.558), O at 2i (0.0944, 0.5462, 0.6381), O at 2i (0.2074, 0.3169, 0.2065), O at 2i (0.2267, 0.8009, 0.6774), O at 2i (0.2542, 0.1515, 0.8522), O at 2i (0.292, 0.6939, 0.2975), O at 2i (0.4027, 0.9528, 0.3794), O at 2i (0.413, 0.4441, 0.857), O at 2i (0.4348, 0.3942, 0.45) and O at 2i (0.4485, 0.8545, 0.9188).", "The search found only far references, which take a large shear, or a shift of over 1.2 Å for some atom or 0.56 Å as a root mean square. A real crystal may well not switch by so long a route.", "With a U this crystal's electrons have several states, which weren't searched again in the reference. That could therefore lie lower, so its energy, the well's depth and the field aren't given as values. Where a reference slides back into the crystal, it is relaxed again from a symmetric filling of the orbitals, which can leave it tens of meV per atom too high.", "The remaining notes are on the crystal's structure and ground state.", "The magnetic order is undecided, since the runs disagree on how the lowest states rank.", "Against the structure on which the magnetic orders were first compared, the lowest one's relaxation shifts atoms by up to 0.07 Å."]}, "run_times": {"this_property": ["r²SCAN+U relaxation, 2 runs (40 atoms, spin-polarised): 8.6 min (96 k-points, 7 steps) and 11 min (54 k-points, 22 steps) on 16 vCPUs (AMD EPYC).", "r²SCAN+U single point (40 atoms, 96 k-points, spin-polarised): 5.6 min on 16 vCPUs (AMD EPYC).", "r²SCAN+U single point with band energies, 2 runs (40 atoms, 96 k-points, bands at 181 k-points, spin-polarised): 7.6 to 8.3 min each on 16 vCPUs (AMD EPYC).", "r²SCAN+U single point with band energies, 2 runs (40 atoms, 96 k-points, spin-polarised): 20 min (bands at 89 k-points) and 23 min (bands at 181 k-points) on 32 vCPUs (Intel Xeon).", "Together these used 34 vCPU-hours."]}}